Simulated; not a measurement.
{"formula": "YbS", "space_group": "Fm-3m", "property": "the thermal expansion, the Grüneisen parameter, and the volume and bulk modulus when warm", "method": {"name": "quasi-harmonic phonons, starting from the crystal as relaxed in r²SCAN", "program": "The DFT code; the learned potential PET-OMat", "settings": {"functional": "PBEsol", "axes": false}, "run_in": "PBEsol", "by_quantity": ["bulk modulus: PBEsol, Reuss's bound at 300 K, on the crystal relaxed again in that", "Grüneisen parameter, linear thermal expansion: PBEsol, quasi-harmonic to first order, at 300 K, on the crystal relaxed again in that", "heat capacity: PBEsol, quasi-harmonic to first order, at constant pressure, with the electrons' part, if any, at 300 K, on the crystal relaxed again in that", "mean linear thermal expansion: PBEsol, quasi-harmonic to first order, on the crystal relaxed again in that"], "in_general": "Phonons at a few wavevectors are calculated with the crystal pulled and pushed, after relaxing it in the chosen functional. Grüneisen's relation gives the expansion, at the volume of 0 K. Further anharmonicity and magnetic disorder are left out. For 50 simple crystals at 300 K, PBEsol and r²SCAN were typically 5–10% off measurement, and one time in ten a quarter off (Adachi, 2009; Corruccini and Gniewek, 1961; others). The DFT code gives the forces and stresses. Our own scripts take the compliance and the phonons by finite differences, and sum over the modes. Learned potentials, on structures that they relaxed, usually guide the choice of wavevectors and swelling.", "caveats": ["Learned potentials only chose its wavevectors and screened its stability.", "Here the full approximation takes each frequency as a straight line in the strain. In our test on seven cubic crystals, a fifth to a third of its rise over the first-order value came from that simplification.", "This first-order formula was chosen here over the full quasi-harmonic one because it matched measured expansions better, and this crystal may have been among those compared."]}, "values": {"mean_linear_thermal_expansion_at_300_K_by_PBEsol_in_10⁻⁶/K": 13.5, "mean_linear_thermal_expansion_from_300_to_1000_K_by_PBEsol_in_10⁻⁶/K": 14.2, "mean_Grüneisen_parameter_at_300_K_by_PBEsol": 1.48, "thermal_pressure_coefficient_at_300_K_by_PBEsol_in_MPa/K": 2.84, "Reuss_bulk_modulus_at_300_K_by_PBEsol_in_GPa": "68.2 (and 71.9 at 0 K without vibrations)", "heat_capacity_at_constant_pressure_at_300_K_by_PBEsol_in_J/(K·mol_of_atoms)": 24.2, "volume_at_300_K_with_vibrations_by_PBEsol_in_Å³_per_atom": "20.69 (and 20.41 without them)", "mean_linear_thermal_expansion_at_300_K_in_the_full_quasi-harmonic_approximation_by_PBEsol_in_10⁻⁶/K": 14.3, "share_of_the_positive_part_of_the_expansion_at_300_K_that_modes_with_a_negative_Grüneisen_parameter_cancel_by_PBEsol_in_%": 0}, "structure": {"cell": {"a": 5.558}, "sites": [["Yb", "4a", 0, 0, 0], ["S", "4b", 0.5, 0.5, 0.5]], "relaxed_in": "r²SCAN", "starting_structure": "a measured one from the Crystallography Open Database"}, "notes_on_the_results": {"notes": ["Thermal expansion, quasi-harmonic to first order, in the DFT code with PBEsol, after relaxing the crystal again in that method, to 20.41 Å³ per atom. The phonons are frozen waves at 5 special wavevectors, in supercells of up to 8 atoms, with the crystal pulled and pushed by up to 0.8%. The wavevectors were chosen by the learned potential PET-OMat, which gives 11.2 × 10⁻⁶/K for the mean coefficient, on a structure that the potential relaxed and DFT didn't. In our tests such a set typically missed a denser one's mean coefficient by 1%, and one time in ten by 4%.", "At 300 K the mean linear coefficient is 13.5 × 10⁻⁶/K. The mean coefficient is 8.5 at 100 K, 12.3 at 200 K, 13.9 at 400 K, 14.1 at 500 K, 14.3 at 700 K and 14.5 at 1000 K, and averages 14.2 from 300 to 1000 K. By 1300 K its mean length has changed by over 1.7%, beyond which this first-order theory isn't trusted. At face value, and if the crystal stays solid, it gives 14.5 at 1300 K. The modes and the stiffness are kept as at 0 K, so a real crystal's coefficient usually rises further when hot.", "At 300 K the coefficient is the mean Grüneisen parameter, 1.48, times the heat capacity, 1.92 J/(K cm³), over three times the bulk modulus, 70.4 GPa by Reuss's bound, all at the volume that zero-point motion gives at 0 K. The first two multiply to the thermal pressure coefficient, by which the pressure rises at fixed volume: 2.84 MPa/K. The full quasi-harmonic approximation, which lets the crystal soften as it swells, gives 14.3 × 10⁻⁶/K, which is no surer. Here the full approximation takes each frequency as a straight line in the strain. In our test on seven cubic crystals, a fifth to a third of its rise over the first-order value came from that simplification.", "The lower half of the modes, at 92 cm⁻¹ on average and with 96% of their kinetic energy on Yb, have a Grüneisen parameter of 1.38, and add 6.5 × 10⁻⁶/K to the mean coefficient. For the upper half (259 cm⁻¹, 96% on S) those are 1.65 and 7.0. In our test, a finer set of wavevectors typically moved such a parameter by under 0.1, but by up to 0.4, and a frequency by up to 6%. No mode at these wavevectors has a negative Grüneisen parameter.", "Zero-point motion changes the static crystal's volume by +0.57%, and warming to 300 K by a further +0.83%, which makes 20.69 Å³ per atom. That takes the bulk modulus from the static crystal's 71.9 GPa to 68.2. The heat capacity at 300 K is 23.8 J/(K·mol of atoms) at constant volume, and 24.2 at constant pressure. Of each, 0.5 is the electrons'.", "The calculated modes' frequencies follow, in cm⁻¹ at the volume of 0 K, with each one's Grüneisen parameter under an even pressure in brackets. At q = (1/4, 1/4, 1/4), which stands for 12.5% of the zone: 2 × 69 (1.86), 87 (1.38), 2 × 244 (1.84), 269 (1.50). At q = (1/2, 0, 0), which stands for 12.5% of the zone: 2 × 58 (0.52), 102 (1.98), 2 × 246 (1.90), 269 (1.45). At q = (3/4, 1/4, 1/4), which stands for 37.5% of the zone: 89 (1.55), 95 (1.51), 112 (1.22), 250 (1.74), 258 (1.67), 276 (1.47). At q = (1/2, 1/2, 0), which stands for 25.0% of the zone: 78 (0.66), 95 (2.10), 119 (1.53), 249 (1.69), 256 (1.77), 277 (1.39). At W, which stands for 12.5% of the zone: 2 × 92 (0.96), 110 (1.73), 2 × 263 (1.67), 265 (1.54). Here q is in the reciprocal axes of the conventional cell.", "In DFT the crystal is stable at the wavevectors that were calculated, near the volume that zero-point motion gives it, and hasn't been tested elsewhere. The electrons are smeared by 0.25 eV, which can hide an instability that comes from states near the Fermi level. The crystal is stable throughout the zone in the learned potential PET-OMat, on a structure that the potential relaxed and DFT didn't. Left out are defects, melting and other changes of phase, and any anharmonicity beyond the modes' shift with strain. Yb keeps one valence at every temperature here, though in some real metals that changes, and the volume with it."], "on_the_method": {"caveats": ["The wavevectors were chosen by the learned potential PET-OMat, which gives 11.2 × 10⁻⁶/K for the mean coefficient, on a structure that the potential relaxed and DFT didn't. In our tests such a set typically missed a denser one's mean coefficient by 1%, and one time in ten by 4%.", "For the upper half (259 cm⁻¹, 96% on S) those are 1.65 and 7.0. In our test, a finer set of wavevectors typically moved such a parameter by under 0.1, but by up to 0.4, and a frequency by up to 6%."]}}, "run_times": {"this_calculation": ["PBEsol single point, 19 runs: from 1 s (2 atoms, 6×6×6 k-mesh) to 33 s (8 atoms, 180 k-points) on 4 vCPUs (Intel Xeon), summing to 5.8 min.", "PBEsol relaxation, 2 runs (2 atoms): 4 s (13×13×13 k-mesh, 5 steps) and 5 s (17×17×17 k-mesh, 2 steps) on 4 vCPUs (Intel Xeon).", "The learned potential PET-OMat, relaxation, and quasi-harmonic phonons in supercells (2-atom unit cell): 25 s on 4 vCPUs (AMD EPYC).", "Together these used 25 vCPU-minutes."]}}